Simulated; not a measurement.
{"formula": "Mg5SnO4(BO3)2", "space_group": "C2/m", "property": "electric field gradients and quadrupole couplings", "method": {"name": "r²SCAN", "program": "dft", "known_error": "In our tests on 74 crystals, 83 quadrupole couplings of various elements lay typically 10% from the measured ones, and within 25% four times in five, though small ones can be far off."}, "notes": ["The gradients are for atoms at rest. Vzz is the tensor's principal value of largest size. A coupling is the size of eQVzz/h, for the isotope's tabulated quadrupole moment Q (Stone, IAEA, INDC(NDS)-0833, 2021). A site's number counts its element's sites in the structure's order.", "Spin–orbit coupling is left out, which can move the gradients at and beside Sn. In our tests it moved some heavy elements' by next to nothing, and Bi's in Bi₂Se₃ by over half.", "The remaining notes are on the crystal's structure and ground state.", "The gap in r²SCAN is typically 20 to 30% too narrow, by our tests."], "caution": "Some of these results are doubtful; see the notes after them.", "values": {"sites": {"Mg1": {"Vzz_1e21_V_per_m2": -2.18, "asymmetry": 0.1, "isotope": "25Mg", "quadrupole_coupling_size_MHz": 10.5, "highest_NQR_line_MHz": 3.15}, "Mg2": {"Vzz_1e21_V_per_m2": -2.23, "asymmetry": 0.07, "isotope": "25Mg", "quadrupole_coupling_size_MHz": 10.7, "highest_NQR_line_MHz": 3.21}, "Mg3": {"Vzz_1e21_V_per_m2": 1.26, "asymmetry": 0.72, "isotope": "25Mg", "quadrupole_coupling_size_MHz": 6.09, "highest_NQR_line_MHz": 1.69}, "Mg4": {"Vzz_1e21_V_per_m2": 1.09, "asymmetry": 0.87, "isotope": "25Mg", "quadrupole_coupling_size_MHz": 5.24, "highest_NQR_line_MHz": 1.42}, "Mg5": {"Vzz_1e21_V_per_m2": -0.77, "asymmetry": 0.87, "isotope": "25Mg", "quadrupole_coupling_size_MHz": 3.69, "highest_NQR_line_MHz": 0.998}, "Mg6": {"Vzz_1e21_V_per_m2": -0.78, "asymmetry": 0.82, "isotope": "25Mg", "quadrupole_coupling_size_MHz": 3.77, "highest_NQR_line_MHz": 1.03}, "Mg7": {"Vzz_1e21_V_per_m2": -2.53, "asymmetry": 0.12, "isotope": "25Mg", "quadrupole_coupling_size_MHz": 12.2, "highest_NQR_line_MHz": 3.64}, "Mg8": {"Vzz_1e21_V_per_m2": -2.5, "asymmetry": 0.22, "isotope": "25Mg", "quadrupole_coupling_size_MHz": 12.0, "highest_NQR_line_MHz": 3.57}, "Sn1": {"Vzz_1e21_V_per_m2": 15.8, "asymmetry": 0.36}, "Sn2": {"Vzz_1e21_V_per_m2": 14.9, "asymmetry": 0.39}, "B1": {"Vzz_1e21_V_per_m2": 2.78, "asymmetry": 0.01, "Vzz_axis": "along b", "isotope": "11B", "quadrupole_coupling_size_MHz": 2.72, "highest_NQR_line_MHz": 1.36}, "B2": {"Vzz_1e21_V_per_m2": 2.74, "asymmetry": 0.25, "Vzz_axis": "along b", "isotope": "11B", "quadrupole_coupling_size_MHz": 2.69, "highest_NQR_line_MHz": 1.36}, "B3": {"Vzz_1e21_V_per_m2": 2.73, "asymmetry": 0.22, "Vzz_axis": "along b", "isotope": "11B", "quadrupole_coupling_size_MHz": 2.68, "highest_NQR_line_MHz": 1.35}, "B4": {"Vzz_1e21_V_per_m2": 2.72, "asymmetry": 0.18, "Vzz_axis": "along b", "isotope": "11B", "quadrupole_coupling_size_MHz": 2.67, "highest_NQR_line_MHz": 1.34}, "O1": {"Vzz_1e21_V_per_m2": 5.99, "asymmetry": 0.98, "isotope": "17O", "quadrupole_coupling_size_MHz": 3.71, "highest_NQR_line_MHz": 0.984}, "O2": {"Vzz_1e21_V_per_m2": 6.23, "asymmetry": 0.91, "isotope": "17O", "quadrupole_coupling_size_MHz": 3.86, "highest_NQR_line_MHz": 1.04}, "O3": {"Vzz_1e21_V_per_m2": 6.16, "asymmetry": 0.94, "isotope": "17O", "quadrupole_coupling_size_MHz": 3.81, "highest_NQR_line_MHz": 1.02}, "O4": {"Vzz_1e21_V_per_m2": 6.18, "asymmetry": 0.88, "isotope": "17O", "quadrupole_coupling_size_MHz": 3.82, "highest_NQR_line_MHz": 1.03}, "O5": {"Vzz_1e21_V_per_m2": 5.73, "asymmetry": 0.07, "isotope": "17O", "quadrupole_coupling_size_MHz": 3.55, "highest_NQR_line_MHz": 1.06}, "O6": {"Vzz_1e21_V_per_m2": 6.39, "asymmetry": 0.83, "isotope": "17O", "quadrupole_coupling_size_MHz": 3.95, "highest_NQR_line_MHz": 1.08}, "O7": {"Vzz_1e21_V_per_m2": 6.03, "asymmetry": 0.88, "isotope": "17O", "quadrupole_coupling_size_MHz": 3.74, "highest_NQR_line_MHz": 1.01}, "O8": {"Vzz_1e21_V_per_m2": -6.16, "asymmetry": 0.96, "isotope": "17O", "quadrupole_coupling_size_MHz": 3.82, "highest_NQR_line_MHz": 1.02}, "O9": {"Vzz_1e21_V_per_m2": 6.25, "asymmetry": 0.84, "isotope": "17O", "quadrupole_coupling_size_MHz": 3.87, "highest_NQR_line_MHz": 1.05}, "O10": {"Vzz_1e21_V_per_m2": 6.43, "asymmetry": 0.14, "isotope": "17O", "quadrupole_coupling_size_MHz": 3.98, "highest_NQR_line_MHz": 1.19}, "O11": {"Vzz_1e21_V_per_m2": 6.33, "asymmetry": 0.19, "isotope": "17O", "quadrupole_coupling_size_MHz": 3.92, "highest_NQR_line_MHz": 1.17}, "O12": {"Vzz_1e21_V_per_m2": 5.91, "asymmetry": 0.03, "isotope": "17O", "quadrupole_coupling_size_MHz": 3.66, "highest_NQR_line_MHz": 1.1}, "O13": {"Vzz_1e21_V_per_m2": 6.13, "asymmetry": 0.23, "isotope": "17O", "quadrupole_coupling_size_MHz": 3.79, "highest_NQR_line_MHz": 1.13}, "O14": {"Vzz_1e21_V_per_m2": 6.15, "asymmetry": 0.22, "isotope": "17O", "quadrupole_coupling_size_MHz": 3.81, "highest_NQR_line_MHz": 1.13}, "O15": {"Vzz_1e21_V_per_m2": 6.39, "asymmetry": 0.32, "isotope": "17O", "quadrupole_coupling_size_MHz": 3.95, "highest_NQR_line_MHz": 1.16}, "O16": {"Vzz_1e21_V_per_m2": 6.32, "asymmetry": 0.33, "isotope": "17O", "quadrupole_coupling_size_MHz": 3.91, "highest_NQR_line_MHz": 1.15}}}, "structure": {"cell": {"a": 18.701, "b": 6.117, "c": 15.509, "beta": 127.07}, "sites": [["Mg", "4g", 0, 0.2395, 0], ["Mg", "4h", 0, 0.2413, 0.5], ["Mg", "4i", 0.0583, 0, 0.3797], ["Mg", "4i", 0.177, 0, 0.1177], ["Mg", "4i", 0.2431, 0, 0.9981], ["Mg", "4i", 0.2451, 0, 0.5002], ["Mg", "8j", 0.1391, 0.2526, 0.782], ["Mg", "8j", 0.1429, 0.2449, 0.282], ["Sn", "4i", 0.3221, 0, 0.8843], ["Sn", "4i", 0.437, 0, 0.6136], ["B", "4i", 0.0397, 0, 0.8588], ["B", "4i", 0.1809, 0, 0.6381], ["B", "4i", 0.3161, 0, 0.3577], ["B", "4i", 0.4553, 0, 0.1391], ["O", "4i", 0.0465, 0, 0.2371], ["O", "4i", 0.0527, 0, 0.9567], ["O", "4i", 0.0959, 0, 0.5429], ["O", "4i", 0.1121, 0, 0.8552], ["O", "4i", 0.1907, 0, 0.7355], ["O", "4i", 0.2426, 0, 0.3585], ["O", "4i", 0.2572, 0, 0.6439], ["O", "4i", 0.3067, 0, 0.2629], ["O", "4i", 0.3831, 0, 0.1411], ["O", "4i", 0.4035, 0, 0.4554], ["O", "4i", 0.4473, 0, 0.044], ["O", "4i", 0.4577, 0, 0.7647], ["O", "8j", 0.0197, 0.2536, 0.6429], ["O", "8j", 0.1232, 0.254, 0.1429], ["O", "8j", 0.155, 0.2582, 0.4229], ["O", "8j", 0.2321, 0.2583, 0.0771]], "relaxed_in": "r²SCAN", "starting_structure": "a calculated one from the Alexandria database"}, "ground_state": {"method": "r²SCAN", "program": "dft", "energy_above_hull_meV_per_atom": 0, "magnetic_order": "none"}, "notes_on_the_results": {"notes": ["By Löwdin's projections, B1's p orbital along the axis of Vzz holds 0.54 electrons, and the two across it 0.64 each on average; B2's p orbital along the axis of Vzz holds 0.54 electrons, and the two across it 0.64 each on average; B3's p orbital along the axis of Vzz holds 0.54 electrons, and the two across it 0.64 each on average. These counts move charge from anions to cations, so they compare only between sites with like neighbours, and to about 0.03 electron. In our tests an imbalance of under 0.2 electron followed the gradient poorly.", "Where the asymmetry is near 1, Vzz's sign and axis say little."]}, "run_times": {"this_property": ["r²SCAN single point with electric field gradients (72 atoms, 48 k-points): 22 s on 16 vCPUs (AMD EPYC).", "r²SCAN single point (72 atoms, 48 k-points): 63 s on 16 vCPUs (AMD EPYC).", "Together these used 23 vCPU-minutes."]}}